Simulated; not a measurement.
{"formula": "BaGd2CuO5", "space_group": "Pnma", "property": "the electronic and static permittivities, Born charges and optical vibrations at Γ", "method": {"name": "the dielectric response, starting from the crystal as relaxed in HSE06+D3", "program": "our DFT code", "run_in": "HSE06+D3", "as_run": ["Our DFT code calculated the response to a field and the vibrations at Γ by perturbation theory in HSE06+D3, for the relaxed crystal, in its magnetic order. The force constants come from a coarser k-mesh than usual, on which soft polar vibrations come out too soft."], "by_quantity": ["birefringence: HSE06+D3, of the electrons alone, at long wavelengths; in size", "refractive index: HSE06+D3, of the electrons alone, at long wavelengths"], "in_general": "Perturbation theory gives the electronic permittivity and, except in most magnets, the Born charges. Where it can't take the ground state's functional, another stands in. Harmonic vibrations give the ions' part. Against measurements, r²SCAN's electronic permittivity was typically 5% off (HSE06's 2%), at worst 31% high or 66% low, and the top frequency 3%. Across 120 crystals, r²SCAN's static permittivity was typically 4% off below 20, and 21% above. Our DFT code gives the electrons' response and force constants. A repeat uses VASP. Our own scripts take slopes where runs give only forces or Berry phases, impose symmetry and sum rules, find the modes, and apply Gonze and Lee's formulas."}, "notes": ["Our DFT code calculated the response to a field and the vibrations at Γ by perturbation theory in HSE06+D3, for the relaxed crystal, in its magnetic order. The force constants come from a coarser k-mesh than usual, on which soft polar vibrations come out too soft."], "values": {"electronic_permittivity": 4.35, "static_permittivity": 17.9, "refractive_index": 2.086, "birefringence": 0.062, "lowest_optical_vibration_at_Γ_in_cm⁻¹": 64, "highest_vibration_at_Γ_without_the_longitudinal_shift_in_cm⁻¹": 631, "highest_vibration_at_Γ_with_the_longitudinal_shift_in_cm⁻¹": 636}, "structure": {"cell": {"a": 12.164, "b": 5.658, "c": 7.138}, "sites": [["Ba", "4c", 0.0942, 0.25, 0.0698], ["Gd", "4c", 0.2109, 0.25, 0.6156], ["Gd", "4c", 0.4259, 0.25, 0.8954], ["Cu", "4c", 0.34, 0.25, 0.2864], ["O", "4c", 0.4014, 0.25, 0.5761], ["O", "8d", 0.0665, 0.5097, 0.6691], ["O", "8d", 0.2272, 0.0068, 0.3528]], "relaxed_in": "HSE06+D3", "starting_structure": "a calculated one from the Materials Project"}, "notes_on_the_results": {"notes": ["Electronic permittivity ε∞, with the ions held: 4.47 along a, 4.38 along b and 4.21 along c, with a mean of 4.35. Well below the gap and above the vibrations, the mean gives a refractive index of 2.086, and the birefringence is 0.062.", "Born charges in e, as means over directions, with their range over an element's sites: Ba +2.81, Gd +3.80 to +4.04, Cu +1.79, O −2.64 to −2.42.", "Static permittivity, with the ions free and the cell held: 16.5 along a, 18.3 along b and 18.8 along c, with a mean of 17.9. Of the 13.5 that the ions add to the mean, 1.66 comes from the vibration at 273 cm⁻¹ (kinetic energy 61% O, 24% Gd and 14% Cu), 1.48 from that at 209 cm⁻¹ (47% O, 29% Cu and 24% Gd) and 1.28 from that at 91 cm⁻¹ (61% Ba and 24% O). The polar vibrations' mean frequency, weighted by what each adds and taken over inverse squares, is 158 cm⁻¹.", "Optical vibrations at Γ, without the longitudinal shift, run from 64 to 631 cm⁻¹, and number 105. The lowest one's kinetic energy is 61% Ba and 31% Gd, and the highest one's 100% O. With the field that a long polar wave brings, the highest frequency in any direction is 636 cm⁻¹."]}, "run_times": {"this_calculation": ["Our DFT code, HSE06+D3 DFPT Γ-point phonons with their ground state (36 atoms, 8 k-points, spin-polarised): 3.6 h on 32 vCPUs (AMD EPYC).", "Our DFT code, HSE06 single point (36 atoms, 12 k-points, spin-polarised): 2.3 min on 16 vCPUs (Intel Xeon).", "Our DFT code, HSE06 DFPT permittivity and Born charges with their ground state (36 atoms, 12 k-points, spin-polarised): 40 min on 32 vCPUs (Intel Xeon).", "Together these used 138 vCPU-hours."]}}